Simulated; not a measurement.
{"formula": "Mg10Si3O14(OH)4", "space_group": "Pnnm", "property": "the elastic constants, and the bulk, shear and Young's moduli, in a hybrid", "method": {"name": "small strains in a hybrid, starting from the crystal as relaxed in r²SCANh", "program": "dft", "run_in": "r²SCANh", "as_run": ["The DFT code strained the relaxed crystal in r²SCANh. Its stresses are corrected for a coarse k-mesh by runs of r²SCAN."], "in_general": "The crystal is strained slightly along each independent direction, in the hybrid that relaxed it and its own magnetic order. Each cell's atoms are relaxed on a coarse k-mesh, and r²SCAN's change of stress on a fine one corrects for that, except in a magnetic or correlated insulator, or where a strain nearly closes r²SCAN's gap. The moduli are Hill's means at 0 K. The DFT code relaxes the crystal and each strained cell's atoms, and gives the stresses. Our own scripts combine them and fit the constants."}, "notes": ["The DFT code strained the relaxed crystal in r²SCANh. Its stresses are corrected for a coarse k-mesh by runs of r²SCAN."], "values": {"bulk_modulus_in_GPa": 156, "shear_modulus_in_GPa": 102, "Young's_modulus_in_GPa": 251}, "structure": {"cell": {"a": 5.084, "b": 13.942, "c": 8.696}, "sites": [["Mg", "4e", 0, 0, 0.3418], ["Mg", "4f", 0, 0.5, 0.3214], ["Mg", "4g", 0.3315, 0.1736, 0], ["Mg", "8h", 0.1577, 0.8235, 0.176], ["H", "8h", 0.0781, 0.1915, 0.3976], ["Si", "2a", 0, 0, 0], ["Si", "4g", 0.0146, 0.3763, 0], ["O", "4g", 0.0075, 0.2586, 0], ["O", "4g", 0.2927, 0.5856, 0], ["O", "4g", 0.3042, 0.9211, 0], ["O", "8h", 0.0182, 0.2475, 0.3414], ["O", "8h", 0.1447, 0.0732, 0.1451], ["O", "8h", 0.1683, 0.4135, 0.1565]], "relaxed_in": "r²SCANh", "starting_structure": "a published one from the Crystallography Open Database, whose coordinates are uncertain"}, "notes_on_the_results": {"notes": ["Elastic constants in GPa (atoms relaxed under strains of about 1%, x along a and y in the plane of a and b): C₁₁ = 289, C₁₂ = 71.1, C₁₃ = 97.5, C₂₂ = 320, C₂₃ = 78.5, C₃₃ = 298, C₄₄ = 94.9, C₅₅ = 102, C₆₆ = 94.8.", "A polycrystal, by Hill's mean: bulk modulus 156 GPa, shear modulus 102 GPa, Young's modulus 251 GPa, Poisson's ratio 0.23.", "Held at r²SCANh's lattice and not its own, and with its atoms relaxed, r²SCAN gives a bulk modulus of 157 GPa and a shear modulus of 102 GPa."]}, "run_times": {"this_calculation": ["r²SCAN relaxation in a fixed cell for the elastic constants, 7 runs (70 atoms, 36 k-points): from 32 s (4 steps) to 54 s (5 steps) on 16 vCPUs (AMD EPYC), summing to 4.9 min.", "r²SCANh relaxation in a fixed cell for the elastic constants, 6 runs (70 atoms, 4 k-points, 3 steps): 22 to 35 s each on 16 vCPUs, summing to 2.8 min.", "r²SCAN single point for the elastic constants, 6 runs (70 atoms, 4 k-points): 10 to 13 s each on 4 vCPUs (AMD EPYC), summing to 65 s.", "r²SCAN single point for the elastic constants, 6 runs (70 atoms, 36 k-points): 12 to 24 s each on 16 vCPUs (AMD EPYC), summing to 1.8 min.", "Together these used 2.6 vCPU-hours."]}}